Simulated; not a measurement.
{"formula": "Ti3Mn2", "space_group": "P4/mmm", "property": "magnetocrystalline anisotropy and orbital moments", "method": {"name": "r²SCAN with spin–orbit coupling, in the projected form, by second variation, summed by tetrahedra", "program": "dft", "known_error": "On 20 ferromagnetic metals in our tests, given their measured structures and orders, it had the measured easy direction for 16 and the anisotropy constant within a factor of two for 10, but another order can reverse its sign. r²SCAN has no unique form for spins that can tilt. On 60 random magnets with small cells, in the DFT code but with smearing, older PAW data and coarser k-meshes, the spin–orbit part in its multicollinear form, which we trust less, differed from the projected form's by a median of 21%, and had the other sign for 6. In the projected form, second variation came within 10% of self-consistent runs for 56 of the 58 of those that had both."}, "notes": ["The anisotropy is for 0 K, and includes the dipolar energy. We haven't tested the orbital moments against measurements.", "An element's sites are numbered as they come in the structure.", "The remaining notes are on the crystal's structure and ground state.", "r²SCAN can give a metal moments that are too large, or that the real one lacks, and can choose the wrong order."], "structure": {"cell": {"a": 3.023, "c": 15.771}, "sites": [["Ti", "1a", 0, 0, 0], ["Ti", "1d", 0.5, 0.5, 0.5], ["Ti", "2g", 0, 0, 0.1947], ["Ti", "2g", 0, 0, 0.3788], ["Mn", "2h", 0.5, 0.5, 0.0956], ["Mn", "2h", 0.5, 0.5, 0.2882]], "relaxed_in": "r²SCAN", "starting_structure": "a calculated one from the Alexandria database"}, "values": {"anisotropy_constant_MJ_per_m3": -0.041, "anisotropy_energy_meV_per_magnetic_atom": -0.0092, "easy_plane_at_right_angles_to": "c", "direction_is_clear_of_the_k_point_error": true, "field_that_turns_it_out_of_the_plane_T": 0.43, "spin_magnetisation_T": 0.24, "orbital_moments_μB": {"spins along c": {"Ti1": -0.01, "Ti2": -0.005, "Ti3": -0.009, "Ti4": -0.007, "Mn1": 0.009, "Mn2": 0.012}, "spins along a": {"Ti1": -0.01, "Ti2": -0.003, "Ti3": -0.01, "Ti4": -0.005, "Mn1": 0.01, "Mn2": 0.011}}}, "ground_state": {"method": "r²SCAN", "program": "dft", "energy_above_hull_meV_per_atom": 25, "magnetic_order": "ferrimagnetic"}, "notes_on_the_results": {"notes": ["Spin–orbit coupling is added to the collinear state by second variation. In r²SCAN the spin moments within atomic spheres are Ti1 −0.88, Ti2 0.09, Ti3 −0.74, Ti4 −0.45, Mn1 2.27, Mn2 1.43 μB. The magnetic atoms are taken to be those of Mn1 and Mn2.", "The spins lie in the plane at right angles to c. Along c they cost 0.0092 meV per magnetic atom more, so K = −0.041 MJ/m³, to within about 0.004 from the k-points and how they are summed.", "In meV per magnetic atom, the energy along a less that along c is made of −0.0028 from spin–orbit coupling in second variation with smearing, +0.0000 from removing the smearing and −0.0063 from the dipolar fields between the atoms (without a sample's shape). Half the change in each element's spin–orbit energy is Ti −0.0030, Mn −0.0002. That splits what two elements cause together equally between them, and would add up to the first part if second order were exact.", "Orbital moments are means over a site's atoms, projected on orthogonalised (Löwdin) atomic orbitals, in second variation, and positive where parallel to the atom's spin.", "As a magnet it has no easy axis, and so no magnetic hardness.", "The dipolar part is summed over the spin density of the run without spin–orbit coupling. It leaves out each atom's field on itself, taking an atom to be all the points that lie nearest to it. With touching spheres as the atoms, it would be −0.0062 meV per magnetic atom, in place of −0.0063.", "In its projected form, r²SCAN sees the spin density only along the direction that is being tested, so a tilt of the spins away from that direction has no exchange field.", "The finest k-mesh has 2,304 points. The directions' energies are summed on it by tetrahedra, which have no smearing but converge more slowly with the k-mesh. The density, the spin and orbital moments and the elements' shares have a Gaussian smearing of 0.1 eV. The PAW data and the cutoff, of 528 eV, are the defaults of the DFT code."]}, "run_times": {"this_property": ["r²SCAN single point (10 atoms, 288 k-points, spin-polarised): 20 s on 4 vCPUs (Intel Xeon).", "NumPy and SciPy, dipolar sum over the spin density: 4 s on 4 vCPUs (Intel Xeon).", "r²SCAN single point with force-theorem magnetic anisotropy, continued from the converged state (10 atoms, 288 k-points, 2,304-point k-mesh for the non-self-consistent bands, spin-polarised): 2.4 min on 4 vCPUs (Intel Xeon).", "Together these used 11 vCPU-minutes."]}}